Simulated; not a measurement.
{"formula": "BaEu2ZnO5", "space_group": "Pnma", "property": "a calculation that gave no result", "of": {"calculation": "magnetocrystalline anisotropy", "settings": {"functional": "r2SCAN", "self-consistent": true}}, "method": {"name": "magnetocrystalline anisotropy, for the crystal as relaxed in r²SCAN", "program": "dft"}, "notes": ["The remaining notes are on the crystal's structure and ground state.", "r²SCAN puts Eu's filled 4f levels too high, which narrows the gap of a compound of divalent Eu or closes it, and its volume can be 5% too small. It also binds trivalent Eu too weakly, by about 0.6 eV for each Eu atom beyond its usual error, in our test against measurement.", "Beside the open 4f shell of trivalent Ce, Eu or Yb, the gap in r²SCAN usually opens at the 4f levels, and was 4 to 8 times too narrow in our tests on five oxides.", "r²SCAN can choose the wrong magnetic order, or give one to a crystal that really has none."], "caution": "The crystal's structure or ground state is in some doubt; see the notes after the results.", "structure": {"cell": {"a": 12.522, "b": 5.778, "c": 7.2}, "sites": [["Ba", "4c", 0.0998, 0.25, 0.073], ["Eu", "4c", 0.2092, 0.25, 0.6166], ["Eu", "4c", 0.4263, 0.25, 0.895], ["Zn", "4c", 0.3506, 0.25, 0.3052], ["O", "4c", 0.4017, 0.25, 0.5651], ["O", "8d", 0.0655, 0.5052, 0.6688], ["O", "8d", 0.2253, 0.004, 0.353]], "relaxed_in": "r²SCAN", "starting_structure": "a measured one from the Crystallography Open Database"}, "ground_state": {"method": "r²SCAN", "program": "dft", "energy_above_hull_meV_per_atom": 1, "magnetic_order": "ferromagnetic"}, "notes_on_the_results": {"notes": ["The anisotropy is not settled, since the spins' response to spin–orbit coupling comes out unstable. An unstable response may be the method's fault, or the calculated collinear order may be no minimum.", "The remaining notes are on the crystal's structure and ground state.", "Its Eu has a moment of about 6 μB, which marks it as trivalent, or nearly so. The real trivalent ion has no moment in its ground state, since its orbital moment, which is left out here, cancels its spin. r²SCAN also puts its one empty majority-spin 4f level at or just above the Fermi level, which closes any real gap or makes it far too narrow."]}, "run_times": {"this_calculation": ["r²SCAN single point with force-theorem magnetic anisotropy, stopped by an error, 3 runs (36 atoms, 32 k-points, spin-polarised): 3.5 to 12 min each on 16 vCPUs (AMD EPYC), summing to 19 min."]}}